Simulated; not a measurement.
{"formula": "Sc3Pd2Al9", "space_group": "Immm", "property": "Bader charges", "method": {"name": "r²SCAN, with Bader's analysis of the density", "program": "our DFT code", "known_error": "In our tests on over 100 crystals, our DFT code's and VASP's mean charges of an element differed by 0.01 e in the median, and by about 0.3 e at most, in perchlorates, where our DFT code's match a calculation with all the electrons."}, "notes": ["Sites are numbered by element in the order of the structure's list, and are given only where an element's atoms differ by 0.05 e or more.", "A Bader charge is not an oxidation state: in a salt it's usually smaller, and in an alloy it also counts how the atoms share the space.", "Our own script averages the atoms' charges, and gives any maximum of the density on a bond between two like atoms of a non-metal or metalloid to those atoms.", "Electrons between the atoms, as in an electride, count as an atom's unless the density has a maximum there."], "structure": {"cell": {"a": 4.185, "b": 9.652, "c": 11.908}, "sites": [["Sc", "2a", 0, 0, 0], ["Sc", "4i", 0, 0, 0.2909], ["Pd", "4h", 0, 0.1772, 0.5], ["Al", "2d", 0.5, 0, 0.5], ["Al", "8l", 0, 0.2869, 0.1388], ["Al", "8l", 0, 0.3685, 0.3548]], "relaxed_in": "r²SCAN", "starting_structure": "a calculated one from the Alexandria database"}, "values": {"mean_charges_e": {"Sc": 1.46, "Pd": -2.57, "Al": 0.08}, "charges_of_unlike_sites_e": {"Sc1": 1.4, "Sc2": 1.49, "Al1": 0.8, "Al2": 0.23, "Al3": -0.24}, "mean_basin_volumes_Å3": {"Sc": 12.2, "Pd": 27.4, "Al": 16.6}}, "ground_state": {"method": "r²SCAN", "program": "our DFT code", "energy_above_hull_meV_per_atom": 58, "magnetic_order": "none"}, "run_times": {"this_property": ["Our DFT code, r²SCAN single point with Bader charges (14 atoms, 375 k-points): 16 s on 16 vCPUs (AMD EPYC)."]}}